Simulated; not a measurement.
{"formula": "Mg3Ir2CuIn3", "space_group": "P-62m", "property": "Bader charges", "method": {"name": "r²SCAN, with Bader's analysis of the density", "program": "our DFT code", "known_error": "In our tests on over 100 crystals, our DFT code's and VASP's mean charges of an element differed by 0.01 e in the median, and by about 0.3 e at most, in perchlorates, where our DFT code's match a calculation with all the electrons."}, "notes": ["A Bader charge is not an oxidation state: in a salt it's usually smaller, and in an alloy it also counts how the atoms share the space.", "Our own script averages the atoms' charges, and gives any maximum of the density on a bond between two like atoms of a non-metal or metalloid to those atoms.", "Electrons between the atoms, as in an electride, count as an atom's unless the density has a maximum there.", "The values leave out spin–orbit coupling."], "structure": {"cell": {"a": 7.646, "c": 3.141}, "sites": [["Mg", "3f", 0.3889, 0, 0], ["Ir", "2d", "1/3", "2/3", 0.5], ["Cu", "1a", 0, 0, 0], ["In", "3g", 0.7148, 0, 0.5]], "relaxed_in": "r²SCAN", "starting_structure": "a calculated one from the Alexandria database"}, "values": {"mean_charges_e": {"Mg": 1.6, "Ir": -2.0, "Cu": -0.71, "In": -0.03}, "mean_basin_volumes_Å3": {"Mg": 5.8, "Ir": 29.5, "Cu": 17.9, "In": 21.6}}, "ground_state": {"method": "r²SCAN", "program": "our DFT code", "energy_above_hull_meV_per_atom": 76, "magnetic_order": "none"}, "run_times": {"this_property": ["Our DFT code, r²SCAN single point with Bader charges (9 atoms, 784 k-points): 42 s on 4 vCPUs (AMD EPYC)."]}}